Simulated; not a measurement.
{"molecule": "InI2", "what": "The cross section and rate for the ionisation of indium diiodide by electrons, with its polarisability, in the gas", "formula": "I2In", "about": "Each species is calculated as one molecule in vacuum, in its lowest form found. Molecules are chosen to fill series, and some have never been made.", "series": ["The ions of MI2, in the gas", "The ions of InIX, in the gas", "The ions of InX2, in the gas", "The ions of InH₂₋ₙIₙ, in the gas", "The ions of InMe₂₋ₙIₙ, in the gas", "The ions of InF₂₋ₙIₙ, in the gas", "The ions of InCl₂₋ₙIₙ, in the gas", "The ions of InBr₂₋ₙIₙ, in the gas", "The ions of InIₙ, in the gas"], "method": {"structure": "The lowest form found of the neutral, a doublet, from starts that the learned potential OrbMol-v2 proposed. It was relaxed in ωB97X-D3(BJ), in PySCF.", "cross_section": "The binary-encounter-Bethe (BEB) model of Kim and Rudd (Phys. Rev. A 50, 3954), a formula with no fitted constant, on the binding and kinetic energies of Hartree–Fock orbitals from PySCF 2.15.1. Those are in def2-TZVP. The level with the largest share (94%) of the orbital that ωB97X-D3(BJ)'s ion lacks is moved to ωB97M-V's vertical ionisation energy, as is any that lies above that, and the others keep Hartree–Fock's energies, which are often too deep. The rates depend strongly on those levels, so they're rougher than the peak. It's the total over all the ions that a collision gives, but leaves out excitation followed by autoionisation. Orbitals of like energies are listed together. Atoms beyond Ne have that basis uncontracted, and SBKJC core potentials, after Huo and Kim (Chem. Phys. Lett. 319, 576). Ionisation from those cores is left out.", "on_G₀W₀'s_levels": "The same sum, on ωB97X-D3(BJ)'s orbitals in that basis, with their binding energies from PySCF's G₀W₀ (density-fitted, by analytic continuation), and with no level moved. Each estimates a band of the photoelectron spectrum, without spin–orbit coupling, though beyond about 20 eV a real band often breaks up into satellites. Levels that DFT puts deeper than 40 eV only keep DFT's energies, and are marked so. A level's make-up is Löwdin's, in the free atoms' orbitals. Each spin has levels of its own, which only roughly stand for the ion's multiplets.", "dipole_and_polarisability": "ωB97M-V without its VV10 term, in PySCF, with all electrons in x2c-TZVPPall and diffuse functions. The polarisability is the electronic part alone, from the dipole in small static fields."}, "checks_against_measurements": ["On 13 measured peak cross sections of main-group molecules (etchants, CO2 and halides of Si, Ga, Ge and Sn), BEB on Hartree–Fock's levels is off by a mean of 1.54 Å² (20.6%), and it misses the limits that were set beforehand (20% in values, 50% in their differences, and 85% of those with the right sign). Its mean signed error is -9.8%, and its largest is 3.71 Å². Its differences between related molecules are 38% off, and 10 of the 11 that are clearly not zero have the right sign. On those 13, BEB on G₀W₀'s levels is off by 22.7%, and misses the limits too. On 7 more (alcohols, oxides of nitrogen and C2H2), which are too few to judge, the two are off by 12.5% and 20.6%, or 16.1% and 19.5% with a rough value for SiMe4.", "The rates, and the cross sections away from the peak, aren't checked.", "On 240 measured photoelectron bands up to 20 eV, of 50 small closed-shell molecules with no metal (matched in order), G₀W₀ is off by a mean of 0.24 eV (1.6%) and at most 1.0 eV, which passes the limit of 3% that was set beforehand. On 58 measured first bands of closed shells, many with heavy atoms, G₀W₀ is off by a mean of 0.15 eV (1.3%) and at most 0.5 eV, which passes the limit of 3% that was set beforehand. Radicals' aren't checked.", "On 16 measured polarisabilities (of hydrides, halides, three metallocenes and OsO4), ωB97M-V is off by a mean of 0.31 Å³ (3.6%), which passes the limit of 6% that was set beforehand, as do its trends. It had no case like this one, so this counts as unchecked."], "vertical_ionisation_energy_eV": {"ωB97M-V": 8.1, "PBE0-D3(BJ)": 8.06, "r²SCAN-D4": 8.11, "B2GP-PLYP-D3(BJ)": 8.0, "CCSD(T)": 7.98}, "Hartree–Fock_orbitals_[binding_eV,kinetic_eV,electrons]": [[8.6, 17.6, 1, "moved to the ionisation energy"], [10.2, 13.6, 4], [10.6, 12.5, 3], [10.8, 12.5, 1], [10.9, 15.5, 1], [11.8, 15.3, 1], [13.4, 15.2, 1], [14.5, 15.4, 1], [23.9, 13.6, 3], [24.4, 13.2, 1], [29.5, 121.5, 10], [98.9, 89.6, 6], [146.2, 59.7, 2]], "BEB_cross_section_Å²": {"10 eV": 0.296, "12 eV": 1.9, "15 eV": 4.82, "20 eV": 8.5, "30 eV": 12.2, "50 eV": 14.4, "70 eV": 14.2, "100 eV": 13.1, "200 eV": 9.77, "500 eV": 5.56, "1000 eV": 3.35}, "its_peak": {"eV": 56, "Å²": 14.5}, "BEB_rate_coefficient_for_Maxwellian_electrons_m³_per_s": {"kT = 2 eV": {"value": 9e-16, "with_the_methods'_highest_and_lowest_ionisation_energies": [9e-16, 9.3e-16]}, "kT = 3 eV": {"value": 6.1e-15, "with_the_methods'_highest_and_lowest_ionisation_energies": [6.1e-15, 6.2e-15]}, "kT = 5 eV": {"value": 3.2e-14, "with_the_methods'_highest_and_lowest_ionisation_energies": [3.2e-14, 3.3e-14]}, "kT = 10 eV": {"value": 1.3e-13, "with_the_methods'_highest_and_lowest_ionisation_energies": [1.3e-13, 1.3e-13]}}, "on_G₀W₀'s_levels": {"G₀W₀_levels_[binding_eV,kinetic_eV,electrons,make-up]": [[8.3, 19.0, 1, "48% I 5p, 31% In 5s"], [9.7, 14.0, 3, "99% I 5p"], [9.9, 13.7, 1, "99% I 5p"], [10.1, 12.8, 3, "90% I 5p"], [10.3, 12.9, 1, "86% I 5p"], [10.5, 16.0, 1, "83% I 5p"], [11.1, 15.9, 1, "87% I 5p"], [13.1, 16.2, 1, "50% I 5p, 40% In 5s"], [13.7, 16.4, 1, "48% In 5s, 44% I 5p"], [20.8, 17.4, 3, "83% I 5s"], [21.1, 17.2, 1, "83% I 5s"], [25.5, 118.5, 10, "98% In 4d"], [86.4, 89.9, 6, "100% In 4p", "DFT's"], [129.6, 60.5, 2, "100% In 4s", "DFT's"]], "BEB_cross_section_Å²": {"10 eV": 0.348, "12 eV": 2.39, "15 eV": 5.51, "20 eV": 9.3, "30 eV": 13.4, "50 eV": 15.7, "70 eV": 15.4, "100 eV": 14.2, "200 eV": 10.6, "500 eV": 6.02, "1000 eV": 3.62}, "its_peak": {"eV": 55, "Å²": 15.7}, "BEB_rate_coefficient_for_Maxwellian_electrons_m³_per_s": {"kT = 2 eV": 1.1e-15, "kT = 3 eV": 7e-15, "kT = 5 eV": 3.6e-14, "kT = 10 eV": 1.5e-13}, "agreement": "Its first level, at 8.26 eV, is 1% above ωB97M-V's vertical ionisation energy without its spin–orbit shift. Its peak is 9% above that on Hartree–Fock's levels, and its rate at kT = 3 eV is 15% above theirs."}, "in_ωB97M-V": {"dipole_moment_D": 1.8, "mean_polarisability_Å³": 17.9}, "atoms_in_ωB97X-D3(BJ)_Å": "In 0.000 0.000 0.000; I -2.475 -0.631 0.701; I 1.383 -1.594 -1.601", "run_times": ["ωB97X-D3(BJ) relaxations of a neutral species, with its vibrations, and its single points in four functionals and with spin–orbit coupling, and its ions at that structure, its Hartree–Fock orbitals and its dipole in small fields, in PySCF (3 atoms): 411 s on 4 vCPUs (AMD EPYC).", "ωB97X-D3(BJ) single points of a neutral and its cation, with the neutral's Hartree–Fock orbitals and G0W0 levels, in PySCF (3 atoms): 45 s on 4 vCPUs (AMD EPYC)."]}